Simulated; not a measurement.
{"formula": "Cs3CaPb2Cl9", "space_group": "P-3m1", "property": "relaxed structure and formation energy", "method": {"name": "r²SCAN+rVV10", "program": "dft"}, "notes": ["A learned potential took the relaxation's first steps, and DFT finished it. No distortion of lower symmetry was looked for, except any that an order of spins or orbitals brings, so the crystal may be unstable against one.", "The values with spin–orbit coupling rest on a further run, with no atom moved. All the others leave it out. In our tests on four compounds of Pb, formation energies lay 0.12 eV per atom below measured enthalpies on average without the coupling, and 0.03 below with it.", "The hull is built from a list of measured and predicted phases of these elements, in the same method. Most of those were relaxed by a learned potential and then loosely by DFT, which in a few left the potential's cell as it was.", "Without spin–orbit coupling, which lowers free atoms of Tl, Pb, Bi and Po, the cohesive energy is too high.", "A label such as Cs1 counts that element's sites, in the structure's order.", "The formation energy is relative to bcc Cs, fcc Ca, fcc Pb and Cl₂ molecules.", "Our list of phases has no other structure of this formula, so none was compared.", "Without spin–orbit coupling, the gap in r²SCAN+rVV10 of a halide of Tl or Pb is typically about 10% too narrow.", "With spin–orbit coupling a gap in r²SCAN+rVV10 is usually too narrow, so it needn't be nearer the real one than the gap without."], "structure": {"cell": {"a": 7.839, "c": 9.601}, "sites": [["Cs", "1a", 0, 0, 0], ["Cs", "2d", "1/3", "2/3", 0.3343], ["Ca", "1b", 0, 0, 0.5], ["Pb", "2d", "1/3", "2/3", 0.8267], ["Cl", "3e", 0.5, 0, 0], ["Cl", "6i", 0.1613, 0.8387, 0.6608]], "relaxed_in": "r²SCAN+rVV10", "before_relaxation": {"source": "a calculated one from the Alexandria database", "space_group": "P-3m1", "cell": {"a": 7.983, "c": 9.775}, "sites": [["Cs", "1a", 0, 0, 0], ["Cs", "2d", "1/3", "2/3", 0.3344], ["Ca", "1b", 0, 0, 0.5], ["Pb", "2d", "1/3", "2/3", 0.8271], ["Cl", "3e", 0.5, 0, 0], ["Cl", "6i", 0.1616, 0.8384, 0.6605]]}}, "values": {"formation_energy_eV_per_atom": -2.099, "energy_above_hull_meV_per_atom": 23, "cohesive_energy_eV_per_atom": 3.6, "band_gap_eV": 3.78, "gap_is_direct": true, "least_direct_gap_eV": 3.78, "density_g_per_cm3": 3.81, "volume_Å3_per_atom": 34.06, "magnetic_order": "none", "formation_energy_with_spin_orbit_eV_per_atom": -2.057, "band_gap_with_spin_orbit_eV": 2.79, "least_direct_gap_with_spin_orbit_eV": 2.79, "dimensions_of_bonding": 3, "is_polar": false, "nearest_neighbours_Å": {"Ca–Cl": 2.68, "Pb–Cl": 2.81, "Cs–Cl": 3.91}, "neighbours": {"Cs1": "12 Cl at 3.92 Å [CsCl₁₂ cuboctahedron]", "Cs2": "12 Cl (3 at 3.91, 6 at 3.92 and 3 at 3.93 Å) [CsCl₁₂ cuboctahedron]", "Ca": "6 Cl at 2.68 Å [CaCl₆ octahedron]", "Pb": "6 Cl (3 at 2.81 and 3 at 2.83 Å) [PbCl₆ octahedron]", "Cl1": "2 Pb at 2.81 Å (180° apart) and 4 Cs (2 at 3.92 and 2 at 3.93 Å)", "Cl2": "1 Ca at 2.68 Å, 1 Pb at 2.83 Å and 4 Cs (1 at 3.91 and 3 at 3.92 Å)"}, "lowest_mixture_of_other_formulas": [{"formula": "CsPb2Cl5", "space_group": "I4/mcm", "share_of_atoms": 0.457, "formation_energy_eV_per_atom": -1.71, "structure_is_from": "the Materials Project"}, {"formula": "CsCaCl3", "space_group": "Pm-3m", "share_of_atoms": 0.333, "formation_energy_eV_per_atom": -2.691, "structure_is_from": "the Materials Project"}, {"formula": "Cs4PbCl6", "space_group": "R-3c", "share_of_atoms": 0.209, "formation_energy_eV_per_atom": -2.113, "structure_is_from": "the Materials Project"}], "energy_above_that_mixture_meV_per_atom": 23}, "notes_on_the_results": {"notes": ["Through its 6 Cl, Ca shares corners with 6 Pb. Through its 6 Cl, Pb shares corners with 3 Ca and 3 Pb (Pb–Cl–Pb 180°). That count leaves out Cs.", "No moments survive from a start with parallel spins.", "The band gap is direct, at Γ."], "on_the_method": {"known_error": "On compounds with a large volume per atom in our tests, it missed measured formation enthalpies by 0.06 eV per atom and volumes by 1.7% on average. Its competing phases and elements may have used any of our builds. Put on one zero, their energies agreed within 0.13 meV per atom in nine of ten, but about one magnetic run in fifty ended in another state."}}, "run_times": {"relaxation_and_ground_state": ["The learned potential PET-MAD, first guess at the structure, which DFT may not use (15 atoms): 13 s on 4 vCPUs (AMD EPYC).", "r²SCAN+rVV10 single point, 2 runs (15 atoms, 18 k-points): 9 s and 17 s (spin-polarised) on 4 vCPUs (Intel Xeon).", "r²SCAN+rVV10 relaxation (15 atoms, 18 k-points, 7 steps): 36 s on 4 vCPUs (Intel Xeon).", "r²SCAN+rVV10 relaxation (15 atoms, 100 k-points, 2 steps): 8 s on 16 vCPUs (Intel Xeon).", "r²SCAN+rVV10 single point with band energies (15 atoms, 18 k-points, bands at 44 k-points): 10 s on 16 vCPUs (Intel Xeon).", "r²SCAN+rVV10 single point with band energies (15 atoms, 18 k-points, bands at 3 k-points): 10 s on 4 vCPUs (Intel Xeon).", "r²SCAN+rVV10+SOC single point with band energies, 2 runs (15 atoms, 18 k-points): 9 s (bands at 7 k-points) and 12 s (with a search for the band edges over many further k-points) on 16 vCPUs (Intel Xeon).", "Together these used 16 vCPU-minutes."]}}